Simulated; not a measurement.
{"formula": "KLiPaS3", "space_group": "Cmcm", "property": "relaxed structure and formation energy", "method": {"name": "r²SCAN", "program": "dft", "known_error": "On compounds of Pa to Cm in our tests, with or without rVV10, it missed over 50 measured formation enthalpies by 0.07 to 0.08 eV per atom and 147 volumes by 2.2% on average. Its competing phases and elements may have used any of our builds. Put on one zero, their energies agreed within 0.13 meV per atom in nine of ten, but about one magnetic run in fifty ended in another state."}, "notes": ["A learned potential took the relaxation's first steps, and DFT finished it. No distortion of lower symmetry was looked for, except any that an order of spins or orbitals brings, so the crystal may be unstable against one.", "The values with spin–orbit coupling rest on a further run, with no atom moved and the spins started along c. All the others leave it out. With Pa to Cm we haven't tested the coupling's effect on the formation energy against measurement, and it can differ much between functionals and between programs.", "The hull is built from a list of measured and predicted phases of these elements, in the same method. Most of those were relaxed by a learned potential and then loosely by DFT, which in a few left the potential's cell as it was.", "In our tests the cohesive energies of Th to Cm missed by up to 1 eV per atom.", "A label such as S1 counts that element's sites, in the structure's order.", "The formation energy is relative to bcc K, bcc Li, tetragonal Pa and orthorhombic S₈.", "Our list of phases has no other structure of this formula, so none was compared.", "Few compounds of Pa have been made, so a missing competing phase is likelier than usual.", "A partly filled 5f shell has several states in r²SCAN, and a calculation can end in one that is up to 0.1 eV per atom above the lowest, with another gap and another ranking of the magnetic orders.", "The moments on protactinium are the spins alone, without the orbital moment, which opposes the spin and is usually as large or larger. The real moments on protactinium, and their order, may be quite different, or they may vanish.", "Protactinium has no stable isotope, so this crystal is radioactive.", "Its gap is called direct or indirect in the zone of the magnetic cell, which is twice as large as the crystal's primitive cell and folds its bands. r²SCAN puts the filled 5f levels of protactinium too high and the empty ones too low, so the real gap may be much wider than r²SCAN's.", "With spin–orbit coupling a gap in r²SCAN is usually too narrow, so it needn't be nearer the real one than the gap without.", "r²SCAN can choose the wrong magnetic order, or give one to a crystal that really has none."], "structure": {"cell": {"a": 4.131, "b": 13.732, "c": 10.638}, "sites": [["K", "4c", 0, 0.2599, 0.25], ["Li", "4c", 0, 0.5358, 0.25], ["Pa", "4a", 0, 0, 0], ["S", "4c", 0, 0.9429, 0.25], ["S", "8f", 0, 0.3759, 0.5571]], "relaxed_in": "r²SCAN", "before_relaxation": {"source": "a calculated one from the Open Quantum Materials Database", "space_group": "Cmcm", "cell": {"a": 4.089, "b": 13.788, "c": 10.568}, "sites": [["K", "4c", 0, 0.2622, 0.25], ["Li", "4c", 0, 0.5378, 0.25], ["Pa", "4a", 0, 0, 0], ["S", "4c", 0, 0.9439, 0.25], ["S", "8f", 0, 0.3756, 0.5548]]}}, "values": {"formation_energy_eV_per_atom": -1.784, "energy_above_hull_meV_per_atom": 0, "cohesive_energy_eV_per_atom": 4.73, "band_gap_eV": 0.83, "gap_is_direct": false, "least_direct_gap_eV": 0.84, "density_g_per_cm3": 4.11, "volume_Å3_per_atom": 25.15, "magnetic_order": "antiferromagnetic", "kind_of_order_is_decided_in_this_method": true, "net_moment_μB_per_formula_unit": 0.0, "formation_energy_with_spin_orbit_eV_per_atom": -1.781, "band_gap_with_spin_orbit_eV": 0.68, "dimensions_of_bonding": 3, "is_polar": false, "nearest_neighbours_Å": {"Li–S": 2.38, "Pa–S": 2.75, "K–S": 3.25}, "neighbours": {"K": "8 S (2 at 3.25, 4 at 3.46 and 2 at 3.63 Å) [1 more S at 4.35 Å]", "Li": "4 S (2 at 2.38 and 2 at 2.43 Å) [LiS₄ tetrahedron, angles 106 to 119°]", "Pa": "6 S (4 at 2.75 and 2 at 2.77 Å) [PaS₆ octahedron, angles 82 to 98°]", "S1": "2 Li at 2.43 Å (117° apart), 2 Pa at 2.77 Å and 2 K at 3.25 Å", "S2": "1 Li at 2.38 Å, 2 Pa at 2.75 Å and 3 K (2 at 3.46 and 1 at 3.63 Å)"}, "shortest_distances_of_other_pairs_Å": {"Li–Pa": 3.4, "K–Li": 3.71}, "lowest_mixture_of_other_formulas": [{"formula": "KLiPa2S5", "space_group": "I4/mcm", "share_of_atoms": 0.5, "formation_energy_eV_per_atom": -1.839, "structure_is_from": "Alexandria"}, {"formula": "K2PaS3", "space_group": "C2/m", "share_of_atoms": 0.333, "formation_energy_eV_per_atom": -1.816, "structure_is_from": "Alexandria"}, {"formula": "Li2S", "space_group": "Fm-3m", "share_of_atoms": 0.167, "formation_energy_eV_per_atom": -1.511, "structure_is_from": "the Materials Project"}], "energy_above_that_mixture_meV_per_atom": -7}, "notes_on_the_results": {"notes": ["Through its 4 S, Li shares edges with 4 Pa, and corners with 2 Li (Li–S–Li 117°). Through its 6 S, Pa shares edges with 4 Li and 2 Pa, and corners with 2 Pa (Pa–S–Pa 147°). That count leaves out K."]}, "run_times": {"relaxation_and_ground_state": ["The learned potential PET-MAD, first guess at the structure, which DFT may not use (12 atoms): 10 s on 4 vCPUs (AMD EPYC).", "r²SCAN single point, 4 runs (12 atoms): from 10 s (80 k-points, light settings) to 22 s (48 k-points, spin-polarised) on 4 vCPUs (Intel Xeon), summing to 73 s.", "r²SCAN single point, 11 runs (spin-polarised): from 6 s (24 atoms, 40 k-points, light settings) to 34 s (24 atoms, 72 k-points) on 16 vCPUs, summing to 2.5 min.", "r²SCAN relaxation (12 atoms, 144 k-points, spin-polarised, 6 steps): 12 s on 16 vCPUs (AMD EPYC).", "r²SCAN single point with band energies, 4 runs (24 atoms, spin-polarised): from 16 s (72 k-points, bands at 16 k-points) to 34 s (72 k-points, bands at 10 k-points) on 16 vCPUs, summing to 1.7 min.", "r²SCAN+SOC single point with band energies, 2 runs (24 atoms, 20 k-points): 27 s (bands at 16 k-points) and 71 s (with a search for the band edges over many further k-points) on 16 vCPUs.", "Together these used 1.7 vCPU-hours."]}}